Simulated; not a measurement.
{"formula": "Ba5Si2Bi", "space_group": "I4/mcm", "property": "electric field gradients and quadrupole couplings", "method": {"name": "r²SCAN", "program": "dft", "known_error": "In our tests on 74 crystals, none a known magnet or with a U, 83 quadrupole couplings lay typically 10% from the measured ones, but small ones can be far off, and in four salts with nearly degenerate d orbitals Fe's Mössbauer splittings were mostly 1.6 to 3 times too large."}, "notes": ["The gradients are for atoms at rest. Vzz is the tensor's principal value of largest size. A coupling is the size of eQVzz/h, for the isotope's tabulated quadrupole moment Q (Stone, IAEA, INDC(NDS)-0833, 2021, and for Bi arXiv:2503.19488). A site's number counts its element's sites in the structure's order. The gradients are calculated with harder PAW data than usual, which can change the gradients at elements other than Bi by about a tenth.", "Spin–orbit coupling is left out, which can move the gradients at and beside Bi. In our tests it moved some heavy elements' by next to nothing, and Bi's in Bi₂Se₃ by over half.", "The gradients are those of the magnetic state, whose order, uneven filling of the orbitals or slight distortion can give a site a gradient or an asymmetry that the structure's symmetry forbids. Where it makes a site's atoms differ, the largest is given. An NQR line leaves out the hyperfine field of that order, which would split it.", "The remaining notes are on the crystal's structure and ground state.", "r²SCAN can give a metal moments that are too large, or that the real one lacks, and can choose the wrong order."], "caution": "The crystal's structure or ground state is in some doubt; see the notes after the results.", "structure": {"cell": {"a": 8.798, "c": 16.437}, "sites": [["Ba", "4c", 0, 0, 0], ["Ba", "16l", 0.1736, 0.6736, 0.1392], ["Si", "8h", 0.3978, 0.8978, 0], ["Bi", "4a", 0, 0, 0.25]], "relaxed_in": "r²SCAN", "starting_structure": "a calculated one from the Alexandria database"}, "values": {"sites": {"Ba1": {"Vzz_1e21_V_per_m2": 13.6, "asymmetry": 0.0, "isotope": "137Ba", "quadrupole_coupling_size_MHz": 77.8, "highest_NQR_line_MHz": 38.9}, "Ba2": {"Vzz_1e21_V_per_m2": 4.74, "asymmetry": 0.74, "isotope": "137Ba", "quadrupole_coupling_size_MHz": 27.0, "highest_NQR_line_MHz": 14.7}, "Si": {"Vzz_1e21_V_per_m2": 3.44, "asymmetry": 0.1}, "Bi": {"Vzz_1e21_V_per_m2": 17.8, "asymmetry": 0.0, "Vzz_axis": "along c", "isotope": "209Bi", "quadrupole_coupling_size_MHz": 182, "highest_NQR_line_MHz": 30.3}}}, "ground_state": {"method": "r²SCAN", "program": "dft", "energy_above_hull_meV_per_atom": 0, "magnetic_order": "ferromagnetic", "kind_of_order_is_decided_in_this_method": false}, "notes_on_the_results": {"notes": ["By Löwdin's projections, Bi's p orbital along the axis of Vzz holds 1.27 electrons, and the two across it 1.33 each on average. These counts move charge from anions to cations, so they compare only between sites with like neighbours, and to about 0.03 electron. In our tests an imbalance of under 0.2 electron followed the gradient poorly.", "The remaining notes are on the crystal's structure and ground state.", "The magnetic order is undecided, since a rougher run with opposed spins, which are slight within the atomic spheres, ended near or below parallel spins and wasn't followed up."]}, "run_times": {"this_property": ["r²SCAN single point with electric field gradients (16 atoms, 75 k-points, spin-polarised, 800 eV cutoff): 58 s on 16 vCPUs (AMD EPYC).", "r²SCAN single point (16 atoms, 75 k-points, spin-polarised): 29 s on 16 vCPUs (AMD EPYC).", "Together these used 23 vCPU-minutes."]}}